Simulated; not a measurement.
{"formula": "Ca4Al6O13", "space_group": "I-43m", "property": "point defect", "of": {"defect": "N on O's site", "site": ["O", "24g", 0.1397, 0.1397, 0.4101]}, "method": {"name": "r²SCAN supercell at one k-point, searched from several starting structures in PBEsol, relaxed in VASP, given its energies by single points in our DFT code, corrected for its size, and set against HSE06's band edges", "program": "VASP 6.6.1 for the supercells' structures, with our DFT code for their energies, our DFT code for the band edges and the permittivity, our DFT code for the search for higher spins, and pydefect 0.10.1 for the correction", "known_error": "Twenty-four acceptors' levels were 0.26 eV from measured ones on average, and mostly too deep; formation energies were 0.5 eV off for Schottky and Frenkel pairs, nearly all in halides, and a like calculation of neutral oxygen vacancies was 0.8 eV off. All those tests but the oxygen vacancies' had VASP's energies for the supercells, and not our DFT code's. For those energies the cells weren't relaxed again in our DFT code, which would usually change the energies only slightly. A capture's relaxation and emission peak are more sensitive to that."}, "notes": ["N₂ and O₂ are taken as no richer than at 1000 K and 1 bar, and all else is at 0 K.", "The remaining notes are on the crystal's structure and ground state.", "The gap in r²SCAN is typically 20 to 30% too narrow, by our tests."], "caution": "Some of these results are doubtful; see the notes after them.", "structure": {"cell": {"a": 8.795}, "sites": [["Ca", "8c", 0.1538, 0.1538, 0.1538], ["Al", "12d", 0.25, 0.5, 0], ["O", "2a", 0, 0, 0], ["O", "24g", 0.1397, 0.1397, 0.4101]], "relaxed_in": "r²SCAN", "starting_structure": "a calculated one from the Materials Project"}, "values": {"host_band_gap_eV": 5.56, "stable_charges": [1, 0, -1], "transition_levels": [{"charges": "+1/0", "above_valence_band_eV": null, "below_conduction_band_eV": null}, {"charges": "0/-1", "above_valence_band_eV": 3.42, "below_conduction_band_eV": 2.14}], "formation_energy_with_fermi_level_at_valence_band_top_eV": {"+1": null, "0": 2.45, "-1": 5.87}, "formation_energy_with_fermi_level_in_mid_gap_eV": 2.45, "growth_for_these_energies": {"favours_the_defect": "most", "chemical_potentials_from_elements_at_0_K_eV": {"N": -1.03, "O": -4.11}, "in_equilibrium_with": ["the phases into which the crystal would decompose, in its place", "N₂ gas at 1000 K and 1 bar", "solid Ca₅Al₆O₁₄ from the Materials Project", "solid AlN from the Materials Project"]}, "unpaired_electrons": {"+1": null, "0": 1, "-1": 0}, "capture_of_a_carrier": {"charge_before": -1, "captures": "hole", "zero_phonon_line_eV": 3.43, "relaxation_energy_eV": 1.35, "mean_phonon_energy_meV": 64, "huang_rhys_factor": 21.2, "classical_barrier_to_nonradiative_capture_eV": 0.8, "emission_peak_if_radiative_eV": 2.07, "emission_width_at_300_K_eV": 0.75}}, "ground_state": {"method": "r²SCAN", "program": "our DFT code", "energy_above_hull_meV_per_atom": 38, "magnetic_order": "none"}, "notes_on_the_results": {"notes": ["Charges from +1 to −1 were calculated, in a supercell of 92 atoms whose images lie 12.4 Å apart. There, at one mean-value k-point, away from Γ, VASP relaxed eight defect structures with PBEsol, and then, with r²SCAN, the best at each charge that the defect held. A relaxation stops, often at its first step in the second functional, once it is predicted to gain under 4 meV more in the first or 8 meV in the second, and that gain is counted. One that runs out of steps may have up to 50 meV left. The size correction (after Kumagai and Oba) uses a static permittivity of 6.4. Of two sites it is on the one that is lowest at a charge of −1, by 0.31 eV in PBEsol. Its other charges were started only there, and on another site its levels may differ.", "Aligned by the mean electrostatic potential, HSE06's valence-band top lies 0.78 eV below r²SCAN's, and its conduction-band bottom 0.28 eV above r²SCAN's, whose gap is 4.50 eV with the supercell's settings. Unless it is said below, a deep level stays put while those edges move, so its depth changes by that edge's shift.", "The formation energies and levels are from single points in our DFT code with r²SCAN, at the same k-point, on the structures that VASP relaxed: the perfect cell's and the defect's at charges of +1, 0 and −1. The elements' energies are our DFT code's too, as the chemical potentials are. The structures, the spins, the orbitals that decide which states count and the relaxation that follows a capture are VASP's. So are r²SCAN's own gap and band edges above, and the energy by which the perfect crystal traps a carrier, which therefore compares only roughly with the energies here.", "At a charge of −1, it has 2 Al at 1.78 Å and 1 Ca at 2.23 Å, where O had 2 Al at 1.75 Å and 1 Ca at 2.26 Å. At a charge of 0, with one unpaired electron and 85% of the atoms' spin on one N, it has 2 Al at 1.84 Å and 1 Ca at 2.35 Å, where O had 2 Al at 1.75 Å and 1 Ca at 2.26 Å. At a charge of +1, with two unpaired electrons and 78% of the atoms' spin on one N, it has 2 Al at 1.91 Å and 1 Ca at 2.70 Å, where O had 2 Al at 1.75 Å and 1 Ca at 2.26 Å.", "These energies put the crystal 38 meV per atom above its competing phases of other formulas, so it is taken as level with them, which narrows the chemical potentials' range or fixes them.", "Where a closed shell's last filled and first empty orbitals lay close in energy and were at least partly localised, our DFT code relaxed it in r²SCAN both without spin and as a triplet. For the charge of +1, where they lay 0.15 eV apart, the triplet was then relaxed in VASP too, and there it lies 0.99 eV lower than the closed shell, and so takes its place. No state with opposed spins and no net moment was sought.", "At a charge of −1 the defect can capture a hole from the valence-band top, which frees 3.43 eV. The atoms then move, by 3.4 amu^½ Å in mass-weighted distance, and give 1.35 eV to phonons, so the emission peaks at 2.07 eV. Of that relaxation, 0.41 eV is the correction for the cell's size, mostly for the ions' polarisation beyond it. The motion and its forces are only those within the cell. By the forces that set off that motion, the phonons' mean energy is 64 meV, and so the Huang–Rhys factor is 21. That makes the band 0.69 eV wide at half its height in the cold, and 0.75 eV at 300 K. The two states' parabolas cross 0.80 eV up, which is the classical barrier to capture without light. Any error in HSE06's gap passes into these energies. Stiff modes rule the phonons' mean energy, so the Huang–Rhys factor is a lower bound. The hole is taken from its band's edge, though by this method it first traps itself in this crystal, by 1.01 eV, which would lower the zero-phonon line by as much. In our tests in GaN, this method's emission peaks were 0.15 to 0.9 eV too low.", "Each charge's spin was chosen in PBEsol, unless a triplet was run as above, and at a k-point that splits degenerate levels, so a higher one may be the true one. Only the nearest neighbours are listed, so longer bonds may be left out. HSE06 often makes so wide a gap too narrow, by a few tenths of an eV or, in the widest, by over 2 eV, so levels may lie further from one edge or both than is given, and one just inside the true gap may be missed. The edges' error also passes into the formation energies of charged states, and of those with a shallow or localised carrier.", "With two or more holes, this defect may have a lower structure than the search found, since the atoms around it can then bond or move in more ways than were tried. So the values that this is likeliest to change aren't given, and the others are for the structures that were found.", "The remaining notes are on the crystal's structure and ground state.", "Learned potentials relaxed some other structures of this formula and put them higher, and DFT didn't calculate them, so one may still be lower."]}, "run_times": {"this_property": ["Our DFT code, r²SCAN single point, 5 runs: from 8 s (23 atoms, 3×3×3 k-mesh) to 1.9 min (92 atoms, 1 k-point, spin-polarised, charged cell) on 4 vCPUs, summing to 5.3 min.", "Our DFT code, HSE06 single point with band energies (23 atoms, 3×3×3 k-mesh, bands at 1 k-point): 30 s on 16 vCPUs (AMD EPYC).", "Our DFT code, r²SCAN single point with band energies (23 atoms, 4×4×4 k-mesh, bands at 4 k-points): 10 s on 4 vCPUs (AMD EPYC).", "Our DFT code, r²SCAN DFPT Γ-point phonons, permittivity and Born charges with their ground state (23 atoms, 3×3×3 k-mesh, further k-points of its own for the field's response): 35 s on 16 vCPUs (AMD EPYC).", "pydefect, finite-size charge corrections, 10 runs: 2 to 5 s each on 4 vCPUs, summing to 28 s.", "Our DFT code, r²SCAN relaxation of a supercell's atoms, to compare its spins, 2 runs (92 atoms, 1 k-point): 58 s (2 steps) and 4.1 min (spin-polarised, 5 steps) on 4 vCPUs (Intel Xeon).", "Its runs, timed or not, include those on the perfect crystal, and any on an element, but not those behind its hull of competing phases."]}}